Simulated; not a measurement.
{"step": "CH2CH* → CH2C* + H*", "face": "NiSi₂(111)", "about": "Part of a network of reactions for the thermal atomic layer deposition of NiSi2 on itself. The slab was cut from the crystal at rev-vdW-DF2's lattice (a = 5.437 Å), and is 10.9 Å thick, with its lowest 50% of atoms held and Si outermost. In rev-vdW-DF2 it had the lowest surface energy of 18 endings of 9 low-index faces that aren't polar, each in its smallest cell, at chemical potentials midway between those of the film's equilibria with its two neighbouring solids. In rev-vdW-DF2's tests of this slab with Cl, CO and an adatom, a finer k-mesh than the energies' moved an energy of adsorption by up to 0.02 eV (2.5%), a wider cell (where the site was the same) by 0.009 eV (1.1%), and more held layers by 0.01 eV (1.2%), where the percentages are of those energies' mean size.", "method": "Plane-wave PAW DFT in our DFT code. rev-vdW-DF2 made the structures and vibrations, from starts that learned potentials proposed, and r²SCAN+rVV10, optB88-vdW and RPBE are single points on those structures. optB88-vdW is close kin to rev-vdW-DF2, so their agreement shows little, and RPBE has no dispersion, so it binds large fragments too weakly. A star marks what is adsorbed. Each fragment is alone in its cell on a clean face, where a film that grows is crowded and rough. Energies are electronic, with no zero-point energy unless they say so. The slab is Ni36Si72, with its lowest 54 atoms held, in a cell of 1.15 nm² by 27.5 Å, with a dipole correction. Its k-mesh is 2×2 shifted for structures and 3×3 shifted for energies, which are extrapolated from a Gaussian smearing of 0.2 eV. Each energy had a search for lower electronic states. rev-vdW-DF2's also tested for a magnet, and the other methods have spin only where it found one. Wavenumbers are with the slab held still, so by the reduced mass the stretch of a bond to one of its atoms is too low, by up to about half where that atom is much the lighter. Reactants and products are each at their lowest found, and apart, from runs that aren't among those timed here. Atoms count as bonded within 1.22 times the sum of their covalent radii plus 0.1 Å, and hollows of different stacking aren't told apart.", "search": "The learned potential PET-MAD began 18 scans and 40 guesses with the bonds half made, and refined the lowest, which it also tried at 24 other places. Another learned potential climbed from 32 copies of the lowest tops. DFT tried 1 of the lowest paths, and a lower one may exist. Moves between sites and conformers are taken to be faster than the step. One calculator jumped between all these structures, which is the likely cause of any warning on its trajectory's energy.", "known_errors": ["Against 15 barriers of small molecules on Ru, Rh, Ir and NiAl, derived from measurements (three are those of functionals that match molecular beams, one of them RPBE), the mean absolute error was 0.41 eV (46% of the mean size) in rev-vdW-DF2, 0.50 (55%) in r²SCAN+rVV10, 0.35 (39%) in optB88-vdW and 0.16 (18%) in RPBE. On average rev-vdW-DF2 put the 7 from the gas 0.56 eV (77%) too low, the 5 splittings on the surface 0.29 eV (31%) too low and the 3 recombinations 0.28 eV (22%) too high. In rev-vdW-DF2, 29 differences between them of over 0.2 eV (0.87 on average) were 58% off, and 86% had the right sign. So rev-vdW-DF2 missed our pass mark (0.2 eV and 25%, with differences under 50% off and 85% right in sign). RPBE met it. Trends between faces are barely tested. No measured case had a halogen, a precursor or a large ligand, or was on Mo or a silicide.", "A random 162 steps were searched again on PET-MAD alone, about three times as hard and from another seed. In rev-vdW-DF2 its top was over 0.1 eV lower (about 14% of a typical barrier) in 24, and that much higher in 11. Only 10 of the lower ones were converged saddles that lead to the products, and those were at most 0.5 eV lower.", "As a test of the program alone, VASP made r²SCAN+rVV10 single points on the same structures for 1099 steps of smaller fragments without spin. Its barriers differed from our DFT code's by a mean 0.004 eV (0.6% of their mean size), and by at most 0.03."], "outcome": "The top is a saddle that was converged on DFT's forces, with a negative curvature along its mode. DFT relaxations from its two sides gave the structures before and after it. Those could stop at 0.05 eV/Å, so either may be a shelf and no true minimum.", "top_above_the_reactants_eV": {"rev-vdW-DF2": 1.48, "r²SCAN+rVV10": 1.56, "optB88-vdW": 1.56, "RPBE": 1.69, "range": "0.21 eV, 13% of their mean size (0.08 eV without RPBE)"}, "reaction_energy_eV": {"rev-vdW-DF2": 0.57, "r²SCAN+rVV10": 0.62, "optB88-vdW": 0.59, "RPBE": 0.73, "range": "0.16 eV, 25% of their mean size (0.05 eV without RPBE)", "signs": "agree"}, "rates": {"about": "By transition-state theory, at kT/h over the highest in free energy of the top and the two sides, with no tunnelling, diffusion or count of equivalent paths. Where two fragments meet, a constant is per site, and is to be multiplied by both coverages. The adsorbate's atoms vibrate harmonically on a rigid slab, with imaginary modes and those under 50 cm⁻¹ raised to that, which understates the entropy of what is loosely bound.", "°C": [200, 300, 400], "forward": {"rev-vdW-DF2_zero_point_change_to_the_top_eV": -0.16, "rev-vdW-DF2_prefactor_over_the_top_at_300_°C_per_s": "7.2e+11", "log10_rate_constant_per_s": {"rev-vdW-DF2": [-2.2, 0.3, 2.0], "r²SCAN+rVV10": [-3.0, -0.4, 1.4], "optB88-vdW": [-3.1, -0.4, 1.4], "RPBE": [-4.5, -1.6, 0.4], "range": [2.3, 1.9, 1.6], "range_without_RPBE": [0.9, 0.7, 0.6]}}, "backward": {"rev-vdW-DF2_zero_point_change_to_the_top_eV": -0.06, "rev-vdW-DF2_prefactor_over_the_top_at_300_°C_per_s": "1.1e+13", "log10_rate_constant_per_s": {"rev-vdW-DF2": [4.0, 5.6, 6.8], "r²SCAN+rVV10": [3.7, 5.3, 6.5], "optB88-vdW": [3.3, 5.0, 6.3], "RPBE": [3.4, 5.1, 6.4], "range": [0.7, 0.6, 0.5], "range_without_RPBE": [0.7, 0.6, 0.5]}}}, "in_rev-vdW-DF2": {"apart": {"CH2CH*": "C to 1 Si", "CH2C*": "C to 1 Ni and 2 Si; C to 1 Si", "H*": "H to 1 Si"}, "along_the_path": {"before": {"eV_against_the_top_on_the_structures_mesh": -1.41, "parting_C1–H2_Å": 1.1, "bonded": "C to 1 Ni and 1 Si; C to 1 Si"}, "top": {"eV_against_the_top_on_the_structures_mesh": 0.0, "parting_C1–H2_Å": 1.79, "bonded": "C to 1 Ni and 1 Si; H to 1 Si; C to 1 Si"}, "after": {"eV_against_the_top_on_the_structures_mesh": -0.4, "parting_C1–H2_Å": 2.92, "bonded": "C to 1 Ni and 1 Si; H to 1 Si; C to 1 Si"}}, "at_the_top": {"bonds_to_the_slab_Å": {"C1–Si(s)": [1.87], "C1–Ni(s)": [1.96], "H2–Si(s)": [1.59], "C3–Si(s)": [1.98]}, "own_bonds_Å": {"C1–C3": 1.48, "C3–H4": 1.1, "C3–H5": 1.1}, "bader_charge_e": -1.77, "bader_charges_e": {"C1": -0.92, "H2": -0.43, "C3": -0.52, "H4": 0.04, "H5": 0.05}, "work_function_eV": {"clean": 4.74, "with_it": 4.52}, "d_band_centre_of_the_bonded_atoms_when_clean_eV": -2.67, "largest_move_of_a_slab_atom_Å": 0.23, "wavenumbers_cm-1": "924i 163 295 390 460 484 661 709 979 1026 1098 1371 1619 2931 2984", "structure_Å": "C1 0.00 0.00 0.95; H2 -0.06 1.73 1.41; C3 1.21 -0.47 1.66; H4 1.08 -1.32 2.36; H5 1.77 0.33 2.16; Ni(s) 0.36 0.30 -0.96; Si(s) -1.51 -0.78 0.17; Si(s) 0.28 2.45 0.03; Si(s) 2.22 -0.86 0.00"}}, "run_times": ["a search for a fragment's poses with the learned potential PET-MAD (113 atoms): 305 s on 16 vCPUs (AMD EPYC).", "a search for a step's saddles with the learned potential PET-MAD (113 atoms): 573 s on 16 vCPUs (AMD EPYC).", "rev-vdW-DF2 search for a saddle and its ends in our DFT code, with the learned potential PET-MAD choosing the steps (113 atoms): 546 s on 16 vCPUs (AMD EPYC).", "rev-vdW-DF2 relaxation of a slab in our DFT code (108 atoms): 33 s on 16 vCPUs (AMD EPYC).", "rev-vdW-DF2 single point on a slab in our DFT code, with a search for lower electronic states, 3 runs (108 to 113 atoms): 26 to 440 s each on 16 vCPUs (AMD EPYC).", "r²SCAN+rVV10 single point on a slab in our DFT code, with a search for lower electronic states, 2 runs (108 to 113 atoms): 128 to 280 s each on 16 vCPUs (AMD EPYC).", "optB88-vdW single point on a slab in our DFT code, with a search for lower electronic states, 2 runs (108 to 113 atoms): 47 to 95 s each on 16 vCPUs (AMD EPYC).", "RPBE single point on a slab in our DFT code, with a search for lower electronic states, 2 runs (108 to 113 atoms): 45 to 49 s each on 16 vCPUs (AMD EPYC).", "searches for saddles and their ends with a learned potential, and not DFT (113 atoms): 15 s on one shared H100.", "rev-vdW-DF2 force constants of an adsorbate by finite differences in our DFT code (113 atoms): 450 s on 16 vCPUs (AMD EPYC)."]}